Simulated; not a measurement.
{"material": "Ni₅Ga₃ on GaN(000-1)", "family": "contacts to nitride semiconductors", "design": {"semiconductor": "GaN", "face": "(000-1)", "contact": "Ni5Ga3"}, "name": "Ni₅Ga₃ on GaN(000-1)", "semiconductor": "GaN", "semiconductor_face": "(000-1)", "contact": "Ni5Ga3", "contact_structure": "relaxed from COD 1523251", "contact_space_group": "Cmmm", "spin": "none, so any magnetic order is left out", "terminating_element": null, "segregated_element": null, "method": "Periodic cells of alternating semiconductor and contact, each with two interfaces and its own orientation of the contact, which takes the strain. The learned potential PET-MAD chose each cell's endings and arrangement. Our DFT code then relaxed all but the semiconductor's middle in r²SCAN (PAW, 480 eV). A barrier joins r²SCAN's Fermi level to the bulk's HSE06 band edges through the electrostatic potential in that middle, with spin–orbit coupling in the valence edge. It is the named face's, and the interface energy is the mean of that face's and the opposite one's. The interface energy is against the bulk semiconductor and the strained contact, whose strain energy is the learned potential's, at the chemical potentials given, which are in the middle of any range that is left free, and against the pure element for any added atoms. That with no reservoir has each cell at the potentials that favour it least, of those that the two crystals allow. A relaxation has settled once its forces are under 0.12 eV/Å and the next step promises under 0.03 eV, or once they are under 0.35 eV/Å and two steps have gained under 0.03 eV.", "check_against_measurements": {"summary": "This method failed its comparison with measurements on such contacts. Against published electron barriers of 13 contacts on GaN and AlN, it was 1.16 eV off (root mean square), though studies of n-type and p-type layers differ by more than that among themselves. Within one study, the difference between two contacts was 1.00 eV off, which is worse than the 0.42 eV of predicting none. AlGaN₂, BN, most compounds and interface energies are unchecked. That comparison came before the search was made to favour stoichiometric faces, and a rerun of most of its cases was still worse than predicting none. The calculated gaps of GaN and AlN are 3.15 and 5.61 eV, against a measured 3.43 (Liu et al., MRS Proceedings) and 6.02 (Physical Review B 82, 075208, 2010). So these values are this method's, and aren't known to be a real contact's.", "properties": {}}, "notes": ["on this polar face the barrier is rough, as the potential's slope in the semiconductor's middle is followed in a straight line to the face", "every interface is clean and at 0 K; the search lets the outer 3 to 4 Å of each crystal mix, which for a reactive metal can take up most or all of the contact, as that may be only 11 Å thick", "the search is short and can miss the lowest arrangement, and the barriers have no image lowering or band bending", "the k-mesh is shifted to leave out the zone's centre, so states at a band's very edge aren't sampled; a negative barrier means that the Fermi level lies in the band, and its size is rough", "VASP supplied the band edges' small steps from the k-mesh to the true extrema, and the spin–orbit shift", "in choosing the cells, any more or less N than a stoichiometric face has was priced at whichever end of the semiconductor's range of chemical potentials favours it least", "the search could add or remove outer atoms, so the element that meets the contact needn't be the one that usually ends this face"], "electron_barrier_eV": 1.28, "hole_barrier_eV": 1.88, "hse06_band_gap_eV": 3.15, "interface_energy_J_per_m2": 1.62, "interface_energy_with_no_reservoir_J_per_m2": 1.79, "values_are": "means over the cells", "cells_without_a_result": 0, "barrier_standard_error_eV": 0.16, "barrier_standard_error_is": "from the 0.27 eV by which such a contact's cells usually scatter", "chemical_potentials_against_the_elements_eV": {"Ga": -0.48, "N": -0.83, "Ni": -0.29}, "cells": [{"contact_face": "(001)", "contact_strains_percent": [-1.0, -4.6], "area_angstrom2": 70.4, "formula": "Ga104N72Ni47", "electron_barrier_eV": 1.12, "hole_barrier_eV": 2.03, "interface_energy_J_per_m2": 1.52, "rough_electron_barrier_at_the_opposite_face_eV": 1.21, "k_mesh": [4, 2, 1], "largest_force_eV_per_angstrom": 0.087, "relaxation_settled": true, "thickest_mixed_layer_angstrom": 0.0, "contact_atoms": 79, "contact_atoms_over_3.6_angstrom_from_the_semiconductors": 59, "structure_from_the_learned_potential": {"lattice_angstrom": [[-3.188, 5.523, 0.0], [-7.971, -8.284, 0.0], [-1.611, 2.74, 37.041]], "species": ["Ga", "Ni", "Ni", "Ni", "Ni", "Ni", "Ni", "Ni", "Ga", "Ga", "Ni", "Ni", "Ni", "Ni", "Ga", "Ga", "Ga", "Ga", "Ga", "Ga", "Ni", "Ni", "Ni", "Ni", "Ga", "Ga", "Ga", "Ga", "Ga", "Ga", "Ga", "Ga", "N", "N", "N", "N", "N", "N", "N", "N", "Ga", "Ga", "Ga", "Ga", "Ga", "Ga", "Ga", "Ga", "N", "N", "N", "N", "N", "N", "N", "N", "Ga", "Ga", "Ga", "Ga", "Ga", "Ga", "Ga", "Ga", "N", "N", "N", "N", "N", "N", "N", "N", "Ga", "Ga", "Ga", "Ga", "Ga", "Ga", "Ga", "Ga", "N", "N", "N", "N", "N", "N", "N", "N", "Ga", "Ga", "Ga", "Ga", "Ga", "Ga", "Ga", "Ga", "N", "N", "N", "N", "N", "N", "N", "N", "Ga", "Ga", "Ga", "Ga", "Ga", "Ga", "Ga", "Ga", "N", "N", "N", "N", "N", "N", "N", "N", "Ga", "Ga", "Ga", "Ga", "Ga", "Ga", "Ga", "Ga", "N", "N", "N", "N", "N", "N", "N", "N", "Ga", "Ga", "Ga", "Ga", "Ga", "Ga", "Ga", "Ga", "N", "N", "N", "N", "N", "N", "N", "N", "Ga", "Ga", "Ga", "Ga", "Ga", "Ga", "Ga", "Ga", "N", "N", "N", "N", "N", "N", "N", "N", "Ni", "Ni", "Ga", "Ga", "Ga", "Ga", "Ga", "Ga", "Ni", "Ni", "Ni", "Ga", "Ga", "Ni", "Ni", "Ni", "Ni", "Ni", "Ni", "Ni", "Ni", "Ni", "Ni", "Ni", "Ni", "Ga", "Ga", "Ga", "Ga", "Ga", "Ga", "Ni", "Ni", "Ni", "Ni", "Ni", "Ni", "Ni", "Ni", "Ni", "Ga", "Ga", "Ga", "Ni", "Ni", "Ni", "Ni", "Ni", "Ni", "Ga", "Ga", "Ga", "Ga", "Ga", "Ga"], "cartesian_positions_angstrom": [[-5.417, -1.284, -15.131], [-6.222, -3.588, -15.105], [-7.815, -0.831, -15.102], [-4.62, 1.024, -15.068], [-3.021, -1.75, -15.071], [-7.018, 1.471, -15.089], [-10.994, -2.66, -15.044], [-9.398, -5.427, -15.044], [-3.826, 3.318, -15.003], [-7.008, -5.882, -15.026], [-2.233, 0.554, -14.986], [-8.604, -3.125, -15.0], [-4.74, -2.514, -13.252], [-6.141, -0.084, -13.252], [-9.997, -3.929, -13.172], [-3.693, -0.29, -13.163], [-7.168, -2.295, -13.17], [-0.833, 1.364, -13.153], [-5.65, 2.264, -13.164], [-5.192, -4.836, -13.15], [-3.138, 2.142, -13.031], [-1.31, -1.019, -13.029], [-9.521, -1.495, -13.034], [-7.651, -4.73, -13.029], [-4.776, -2.749, -10.808], [-6.36, -0.007, -10.808], [-6.414, -5.548, -10.762], [-1.625, 2.745, -10.702], [-0.026, -0.025, -10.703], [-4.722, 2.791, -10.709], [-7.987, -2.777, -10.677], [-3.154, 0.013, -10.641], [-4.797, -4.614, -10.114], [-9.588, -1.857, -10.059], [-6.381, -1.847, -10.072], [-7.993, -4.621, -10.058], [-4.777, 0.93, -10.061], [-3.173, -1.85, -10.06], [-1.573, 0.928, -10.004], [-3.163, 3.692, -9.991], [-4.784, -4.606, -8.148], [-6.371, -1.841, -8.116], [-4.79, 0.919, -8.1], [-3.19, -1.853, -8.099], [-9.569, -1.844, -8.084], [-7.972, -4.61, -8.083], [-3.183, 3.681, -8.046], [-1.588, 0.92, -8.049], [-7.97, -2.764, -7.476], [-6.372, -5.524, -7.477], [-3.193, -0.007, -7.466], [-6.385, -0.002, -7.482], [-4.786, -2.773, -7.481], [-4.784, 2.756, -7.456], [-7.966, -8.283, -7.439], [-9.56, -5.524, -7.438], [-7.967, -2.76, -5.511], [-6.38, -0.001, -5.519], [-4.787, 2.758, -5.5], [-6.37, -5.52, -5.513], [-4.784, -2.766, -5.519], [-3.194, -0.004, -5.505], [-9.561, -5.522, -5.487], [0.004, 0.002, -5.487], [-9.56, -1.838, -4.874], [-4.782, -4.603, -4.876], [-3.193, -1.844, -4.874], [-7.965, -4.601, -4.874], [-6.375, -1.841, -4.879], [-4.787, 0.916, -4.874], [-3.19, 3.679, -4.869], [-1.598, 0.917, -4.87], [-9.565, -1.841, -2.917], [-4.783, -4.602, -2.917], [-3.188, -1.841, -2.917], [-7.971, -4.602, -2.917], [-6.377, -1.841, -2.917], [-4.783, 0.92, -2.917], [-3.188, 3.682, -2.917], [-1.594, 0.92, -2.917], [-7.971, -2.761, -2.277], [-6.377, 0.0, -2.277], [-4.783, 2.761, -2.277], [-6.377, -5.522, -2.277], [-4.783, -2.761, -2.277], [-3.188, 0.0, -2.277], [-9.565, -5.522, -2.277], [0.0, 0.0, -2.277], [-7.971, -2.761, -0.32], [-6.377, 0.0, -0.32], [-4.783, 2.761, -0.32], [-6.377, -5.522, -0.32], [-4.783, -2.761, -0.32], [-3.188, 0.0, -0.32], [-9.565, -5.522, -0.32], [0.0, 0.0, -0.32], [-9.565, -1.841, 0.32], [-4.783, -4.602, 0.32], [-3.188, -1.841, 0.32], [-7.971, -4.602, 0.32], [-6.377, -1.841, 0.32], [-4.783, 0.92, 0.32], [-3.188, 3.682, 0.32], [-1.594, 0.92, 0.32], [-9.565, -1.841, 2.277], [-4.783, -4.602, 2.277], [-3.188, -1.841, 2.277], [-7.971, -4.602, 2.277], [-6.377, -1.841, 2.277], [-4.783, 0.92, 2.277], [-3.188, 3.682, 2.277], [-1.594, 0.92, 2.277], [-7.971, -2.761, 2.917], [-6.377, 0.0, 2.917], [-4.783, 2.761, 2.917], [-6.377, -5.522, 2.917], [-4.783, -2.761, 2.917], [-3.188, 0.0, 2.917], [-9.565, -5.522, 2.917], [0.0, 0.0, 2.917], [-7.967, -2.756, 4.86], [-6.367, 0.007, 4.868], [-4.786, 2.762, 4.871], [-6.372, -5.518, 4.86], [-4.775, -2.754, 4.87], [-3.191, 0.001, 4.87], [-9.57, -5.523, 4.864], [-0.006, -0.0, 4.864], [-9.568, -1.841, 5.483], [-4.774, -4.597, 5.503], [-3.183, -1.834, 5.541], [-7.973, -4.601, 5.483], [-6.371, -1.833, 5.505], [-4.777, 0.925, 5.542], [-3.196, 3.679, 5.509], [-1.602, 0.919, 5.512], [-9.566, -1.84, 7.421], [-7.972, -4.598, 7.422], [-4.771, -4.6, 7.446], [-6.373, -1.828, 7.45], [-3.203, 3.676, 7.453], [-1.61, 0.916, 7.459], [-3.179, -1.827, 7.501], [-4.771, 0.928, 7.503], [-7.971, -2.757, 8.045], [-6.376, -5.52, 8.037], [-0.006, -0.002, 8.061], [-1.6, 2.763, 8.066], [-4.784, -2.759, 8.102], [-6.37, 0.008, 8.13], [-4.782, 2.766, 8.18], [-3.183, 0.007, 8.198], [-6.398, -5.535, 9.977], [-11.136, -2.746, 9.988], [-7.997, -2.771, 9.99], [-9.543, -5.501, 9.997], [-4.816, -2.784, 10.029], [-6.378, 0.012, 10.08], [-4.772, 2.772, 10.147], [-3.163, 0.026, 10.181], [-9.557, -1.838, 10.597], [-7.961, -4.59, 10.606], [-6.401, -1.847, 10.654], [-4.81, -4.618, 10.673], [-3.152, 3.711, 10.693], [-1.531, 0.96, 10.72], [-3.232, -1.858, 10.762], [-4.786, 0.927, 10.815], [-9.529, -1.708, 12.51], [-7.811, -4.631, 12.516], [-8.753, -6.917, 12.501], [-6.693, -1.99, 12.548], [-2.763, 3.948, 12.572], [-3.587, -2.122, 12.626], [-5.218, -4.878, 12.581], [-4.936, 0.95, 12.783], [-5.257, -1.047, 14.218], [-6.712, 1.524, 14.186], [-3.979, 2.795, 14.256], [-2.655, 0.635, 14.274], [-8.678, -3.144, 14.21], [-0.092, -0.035, 14.326], [-9.469, -5.501, 14.333], [-6.185, -3.544, 14.313], [-7.766, -0.837, 14.344], [-7.034, -5.936, 14.402], [-2.898, -1.637, 14.68], [-2.901, 1.768, 16.38], [-9.321, -1.956, 16.239], [-4.527, -2.836, 16.207], [-1.521, -0.658, 16.348], [-7.948, -4.346, 16.221], [-6.378, 0.215, 16.253], [-4.072, -0.43, 16.344], [-2.472, 4.09, 16.213], [-5.61, -5.066, 16.183], [-8.428, -6.726, 16.255], [-6.807, -2.114, 16.209], [-5.237, 2.372, 16.272], [-3.036, -1.775, 18.173], [-9.414, -5.433, 18.196], [-7.841, -0.853, 18.15], [-10.997, -2.69, 18.184], [-6.238, -3.61, 18.133], [-4.639, 1.006, 18.208], [-3.838, 3.306, 18.186], [-7.029, -5.903, 18.136], [-5.444, -1.314, 18.156], [-2.226, 0.532, 18.244], [-8.618, -3.152, 18.158], [-7.045, 1.458, 18.144], [-2.951, 1.769, 20.124], [-9.334, -1.929, 20.079], [-4.56, -2.837, 20.036], [-1.525, -0.69, 20.128], [-7.917, -4.369, 20.084], [-6.319, 0.22, 20.039], [-4.025, -0.501, 20.076], [-2.436, 4.106, 20.097], [-5.642, -5.107, 20.05], [-8.418, -6.71, 20.091], [-6.85, -2.123, 20.05], [-5.239, 2.498, 20.087]]}, "structure_relaxed_in_r2scan": {"lattice_angstrom": [[-3.188, 5.523, 0.0], [-7.971, -8.284, 0.0], [-1.63, 2.733, 37.027]], "species": ["Ga", "Ni", "Ni", "Ni", "Ni", "Ni", "Ni", "Ni", "Ga", "Ga", "Ni", "Ni", "Ni", "Ni", "Ga", "Ga", "Ga", "Ga", "Ga", "Ga", "Ni", "Ni", "Ni", "Ni", "Ga", "Ga", "Ga", "Ga", "Ga", "Ga", "Ga", "Ga", "N", "N", "N", "N", "N", "N", "N", "N", "Ga", "Ga", "Ga", "Ga", "Ga", "Ga", "Ga", "Ga", "N", "N", "N", "N", "N", "N", "N", "N", "Ga", "Ga", "Ga", "Ga", "Ga", "Ga", "Ga", "Ga", "N", "N", "N", "N", "N", "N", "N", "N", "Ga", "Ga", "Ga", "Ga", "Ga", "Ga", "Ga", "Ga", "N", "N", "N", "N", "N", "N", "N", "N", "Ga", "Ga", "Ga", "Ga", "Ga", "Ga", "Ga", "Ga", "N", "N", "N", "N", "N", "N", "N", "N", "Ga", "Ga", "Ga", "Ga", "Ga", "Ga", "Ga", "Ga", "N", "N", "N", "N", "N", "N", "N", "N", "Ga", "Ga", "Ga", "Ga", "Ga", "Ga", "Ga", "Ga", "N", "N", "N", "N", "N", "N", "N", "N", "Ga", "Ga", "Ga", "Ga", "Ga", "Ga", "Ga", "Ga", "N", "N", "N", "N", "N", "N", "N", "N", "Ga", "Ga", "Ga", "Ga", "Ga", "Ga", "Ga", "Ga", "N", "N", "N", "N", "N", "N", "N", "N", "Ni", "Ni", "Ga", "Ga", "Ga", "Ga", "Ga", "Ga", "Ni", "Ni", "Ni", "Ga", "Ga", "Ni", "Ni", "Ni", "Ni", "Ni", "Ni", "Ni", "Ni", "Ni", "Ni", "Ni", "Ni", "Ga", "Ga", "Ga", "Ga", "Ga", "Ga", "Ni", "Ni", "Ni", "Ni", "Ni", "Ni", "Ni", "Ni", "Ni", "Ga", "Ga", "Ga", "Ni", "Ni", "Ni", "Ni", "Ni", "Ni", "Ga", "Ga", "Ga", "Ga", "Ga", "Ga"], "cartesian_positions_angstrom": [[-5.399, -1.274, -15.126], [-6.2, -3.588, -15.108], [-7.804, -0.809, -15.106], [-4.6, 1.044, -15.065], [-2.995, -1.739, -15.072], [-6.996, 1.487, -15.104], [-10.978, -2.653, -15.036], [-9.383, -5.414, -15.038], [-3.809, 3.33, -14.966], [-6.989, -5.874, -15.005], [-2.215, 0.565, -14.995], [-8.58, -3.109, -15.007], [-4.707, -2.525, -13.257], [-6.135, -0.048, -13.257], [-9.998, -3.925, -13.15], [-3.682, -0.285, -13.177], [-7.12, -2.267, -13.172], [-0.786, 1.386, -13.136], [-5.608, 2.287, -13.163], [-5.192, -4.835, -13.148], [-3.068, 2.132, -12.996], [-1.287, -0.968, -12.982], [-9.478, -1.538, -13.04], [-7.674, -4.672, -13.047], [-4.784, -2.751, -10.827], [-6.369, -0.004, -10.827], [-6.426, -5.554, -10.77], [-1.64, 2.742, -10.718], [-0.039, -0.03, -10.716], [-4.731, 2.794, -10.725], [-8.004, -2.781, -10.684], [-3.164, 0.013, -10.653], [-4.808, -4.616, -10.12], [-9.602, -1.861, -10.054], [-6.391, -1.848, -10.088], [-8.005, -4.626, -10.056], [-4.784, 0.933, -10.068], [-3.18, -1.848, -10.065], [-1.582, 0.927, -10.005], [-3.174, 3.689, -9.989], [-4.789, -4.606, -8.154], [-6.377, -1.841, -8.13], [-4.794, 0.921, -8.108], [-3.194, -1.851, -8.107], [-9.574, -1.842, -8.087], [-7.976, -4.61, -8.088], [-3.187, 3.682, -8.048], [-1.591, 0.922, -8.053], [-7.972, -2.763, -7.473], [-6.375, -5.522, -7.471], [-3.197, -0.005, -7.465], [-6.388, -0.002, -7.483], [-4.79, -2.771, -7.482], [-4.789, 2.757, -7.454], [-7.97, -8.282, -7.434], [-9.563, -5.523, -7.434], [-7.969, -2.761, -5.512], [-6.384, -0.002, -5.522], [-4.791, 2.756, -5.501], [-6.373, -5.521, -5.512], [-4.788, -2.767, -5.522], [-3.197, -0.005, -5.506], [-9.564, -5.523, -5.486], [0.0, 0.0, -5.486], [-9.562, -1.839, -4.871], [-4.783, -4.603, -4.874], [-3.196, -1.845, -4.873], [-7.968, -4.601, -4.87], [-6.377, -1.841, -4.877], [-4.79, 0.915, -4.873], [-3.194, 3.678, -4.866], [-1.601, 0.916, -4.867], [-9.565, -1.841, -2.917], [-4.783, -4.602, -2.917], [-3.188, -1.841, -2.917], [-7.971, -4.602, -2.917], [-6.377, -1.841, -2.917], [-4.783, 0.92, -2.917], [-3.188, 3.682, -2.917], [-1.594, 0.92, -2.917], [-7.971, -2.761, -2.277], [-6.377, 0.0, -2.277], [-4.783, 2.761, -2.277], [-6.377, -5.522, -2.277], [-4.783, -2.761, -2.277], [-3.188, 0.0, -2.277], [-9.565, -5.522, -2.277], [0.0, 0.0, -2.277], [-7.971, -2.761, -0.32], [-6.377, 0.0, -0.32], [-4.783, 2.761, -0.32], [-6.377, -5.522, -0.32], [-4.783, -2.761, -0.32], [-3.188, 0.0, -0.32], [-9.565, -5.522, -0.32], [0.0, 0.0, -0.32], [-9.565, -1.841, 0.32], [-4.783, -4.602, 0.32], [-3.188, -1.841, 0.32], [-7.971, -4.602, 0.32], [-6.377, -1.841, 0.32], [-4.783, 0.92, 0.32], [-3.188, 3.682, 0.32], [-1.594, 0.92, 0.32], [-9.565, -1.841, 2.277], [-4.783, -4.602, 2.277], [-3.188, -1.841, 2.277], [-7.971, -4.602, 2.277], [-6.377, -1.841, 2.277], [-4.783, 0.92, 2.277], [-3.188, 3.682, 2.277], [-1.594, 0.92, 2.277], [-7.971, -2.761, 2.917], [-6.377, 0.0, 2.917], [-4.783, 2.761, 2.917], [-6.377, -5.522, 2.917], [-4.783, -2.761, 2.917], [-3.188, 0.0, 2.917], [-9.565, -5.522, 2.917], [0.0, 0.0, 2.917], [-7.968, -2.758, 4.862], [-6.368, 0.006, 4.872], [-4.787, 2.759, 4.876], [-6.373, -5.52, 4.863], [-4.775, -2.756, 4.875], [-3.192, -0.001, 4.876], [-9.571, -5.525, 4.867], [-0.007, -0.003, 4.867], [-9.568, -1.842, 5.481], [-4.774, -4.599, 5.504], [-3.183, -1.836, 5.543], [-7.974, -4.602, 5.482], [-6.371, -1.834, 5.505], [-4.777, 0.924, 5.545], [-3.196, 3.678, 5.509], [-1.602, 0.917, 5.513], [-9.564, -1.84, 7.423], [-7.968, -4.598, 7.424], [-4.769, -4.601, 7.452], [-6.372, -1.828, 7.455], [-3.202, 3.675, 7.459], [-1.607, 0.916, 7.465], [-3.177, -1.829, 7.51], [-4.768, 0.927, 7.513], [-7.968, -2.758, 8.043], [-6.373, -5.521, 8.036], [-0.002, -0.002, 8.06], [-1.596, 2.765, 8.064], [-4.783, -2.76, 8.102], [-6.366, 0.007, 8.132], [-4.779, 2.766, 8.185], [-3.179, 0.005, 8.198], [-6.398, -5.539, 9.982], [-11.135, -2.749, 9.995], [-8.0, -2.774, 9.992], [-9.541, -5.502, 10.002], [-4.82, -2.785, 10.035], [-6.375, 0.006, 10.092], [-4.77, 2.767, 10.166], [-3.162, 0.019, 10.192], [-9.558, -1.838, 10.602], [-7.957, -4.593, 10.606], [-6.407, -1.851, 10.662], [-4.808, -4.622, 10.667], [-3.147, 3.712, 10.706], [-1.527, 0.96, 10.719], [-3.235, -1.866, 10.768], [-4.781, 0.921, 10.82], [-9.511, -1.705, 12.533], [-7.802, -4.627, 12.539], [-8.74, -6.904, 12.493], [-6.721, -2.027, 12.557], [-2.738, 3.961, 12.584], [-3.608, -2.135, 12.636], [-5.195, -4.864, 12.57], [-4.902, 0.931, 12.793], [-5.282, -1.056, 14.204], [-6.671, 1.518, 14.184], [-3.986, 2.785, 14.234], [-2.631, 0.652, 14.247], [-8.672, -3.146, 14.207], [-0.108, -0.022, 14.323], [-9.469, -5.499, 14.335], [-6.146, -3.57, 14.312], [-7.778, -0.807, 14.338], [-7.037, -5.935, 14.4], [-2.892, -1.618, 14.657], [-2.893, 1.765, 16.369], [-9.324, -1.962, 16.219], [-4.523, -2.832, 16.19], [-1.535, -0.642, 16.336], [-7.95, -4.335, 16.203], [-6.381, 0.21, 16.26], [-4.084, -0.426, 16.298], [-2.491, 4.087, 16.176], [-5.615, -5.072, 16.171], [-8.424, -6.715, 16.235], [-6.805, -2.111, 16.166], [-5.236, 2.375, 16.24], [-3.036, -1.769, 18.151], [-9.411, -5.427, 18.184], [-7.85, -0.861, 18.137], [-11.001, -2.688, 18.165], [-6.247, -3.605, 18.11], [-4.645, 1.008, 18.181], [-3.841, 3.305, 18.173], [-7.028, -5.902, 18.129], [-5.445, -1.312, 18.132], [-2.232, 0.538, 18.232], [-8.628, -3.151, 18.141], [-7.056, 1.464, 18.12], [-2.947, 1.757, 20.115], [-9.338, -1.941, 20.076], [-4.551, -2.844, 20.016], [-1.531, -0.675, 20.12], [-7.924, -4.349, 20.076], [-6.331, 0.234, 20.01], [-4.038, -0.503, 20.054], [-2.444, 4.101, 20.08], [-5.652, -5.108, 20.037], [-8.412, -6.696, 20.075], [-6.84, -2.113, 20.03], [-5.233, 2.504, 20.071]]}}, {"contact_face": "(010)", "contact_strains_percent": [-0.4, -4.6], "area_angstrom2": 70.4, "formula": "Ga104N72Ni48", "electron_barrier_eV": 1.24, "hole_barrier_eV": 1.91, "interface_energy_J_per_m2": 1.61, "rough_electron_barrier_at_the_opposite_face_eV": 1.18, "k_mesh": [4, 2, 1], "largest_force_eV_per_angstrom": 0.071, "relaxation_settled": true, "thickest_mixed_layer_angstrom": 0.0, "contact_atoms": 80, "contact_atoms_over_3.6_angstrom_from_the_semiconductors": 60, "structure_from_the_learned_potential": {"lattice_angstrom": [[6.377, 0.0, 0.0], [0.0, 11.045, 0.0], [-1.702, 5.072, 37.119]], "species": ["Ga", "Ni", "Ni", "Ni", "Ni", "Ni", "Ni", "Ni", "Ga", "Ga", "Ni", "Ni", "Ga", "Ga", "Ga", "Ni", "Ni", "Ni", "Ni", "Ni", "Ni", "Ga", "Ga", "Ga", "Ga", "Ga", "Ga", "Ga", "Ga", "Ga", "Ga", "Ga", "N", "N", "N", "N", "N", "N", "N", "N", "Ga", "Ga", "Ga", "Ga", "Ga", "Ga", "Ga", "Ga", "N", "N", "N", "N", "N", "N", "N", "N", "Ga", "Ga", "Ga", "Ga", "Ga", "Ga", "Ga", "Ga", "N", "N", "N", "N", "N", "N", "N", "N", "Ga", "Ga", "Ga", "Ga", "Ga", "Ga", "Ga", "Ga", "N", "N", "N", "N", "N", "N", "N", "N", "Ga", "Ga", "Ga", "Ga", "Ga", "Ga", "Ga", "Ga", "N", "N", "N", "N", "N", "N", "N", "N", "Ga", "Ga", "Ga", "Ga", "Ga", "Ga", "Ga", "Ga", "N", "N", "N", "N", "N", "N", "N", "N", "Ga", "Ga", "Ga", "Ga", "Ga", "Ga", "Ga", "Ga", "N", "N", "N", "N", "N", "N", "N", "N", "Ga", "Ga", "Ga", "Ga", "Ga", "Ga", "Ga", "Ga", "N", "N", "N", "N", "N", "N", "N", "N", "Ga", "Ga", "Ga", "Ga", "Ga", "Ga", "Ga", "Ga", "N", "N", "N", "N", "N", "N", "N", "N", "Ga", "Ga", "Ni", "Ni", "Ni", "Ga", "Ga", "Ga", "Ga", "Ni", "Ni", "Ga", "Ni", "Ni", "Ni", "Ni", "Ni", "Ga", "Ni", "Ni", "Ga", "Ga", "Ga", "Ni", "Ni", "Ni", "Ni", "Ni", "Ni", "Ga", "Ga", "Ga", "Ni", "Ni", "Ni", "Ga", "Ga", "Ga", "Ni", "Ni", "Ni", "Ni", "Ni", "Ni", "Ga", "Ga", "Ga", "Ni", "Ni", "Ni", "Ni", "Ni", "Ni", "Ga", "Ga", "Ga"], "cartesian_positions_angstrom": [[4.759, 5.163, -15.143], [3.301, 7.012, -15.116], [6.211, 7.012, -15.114], [1.57, 5.173, -15.094], [3.289, 3.327, -15.078], [3.312, 10.698, -15.057], [6.198, 10.701, -15.059], [6.227, 3.326, -15.077], [4.758, 8.849, -15.051], [4.755, 1.504, -15.026], [1.571, 1.491, -15.008], [1.563, 8.857, -14.976], [1.566, 10.67, -13.32], [1.569, 7.018, -13.304], [1.573, 3.378, -13.292], [6.357, 5.213, -13.262], [3.169, 5.213, -13.263], [6.365, 1.487, -13.057], [3.148, 1.482, -13.053], [3.257, 8.806, -13.089], [6.237, 8.807, -13.081], [4.761, 3.406, -13.042], [4.758, 10.732, -13.011], [4.759, 6.909, -12.984], [6.375, 5.495, -10.814], [3.187, 5.494, -10.812], [1.598, 8.302, -10.764], [6.372, 0.046, -10.709], [4.787, 8.328, -10.724], [3.188, 0.046, -10.705], [1.598, 2.711, -10.688], [4.786, 2.7, -10.594], [1.592, 6.445, -10.118], [4.781, 6.452, -10.097], [3.18, 9.232, -10.074], [0.014, 9.233, -10.073], [3.181, 3.665, -10.047], [0.012, 3.666, -10.048], [1.592, 0.9, -10.006], [4.781, 0.888, -9.962], [1.594, 6.44, -8.146], [4.782, 6.44, -8.136], [3.185, 9.205, -8.097], [0.005, 9.205, -8.096], [3.183, 3.685, -8.085], [0.007, 3.685, -8.086], [1.593, 0.912, -8.051], [4.782, 0.906, -8.026], [4.783, 8.282, -7.486], [1.594, 8.275, -7.484], [6.378, 5.529, -7.484], [3.186, 5.529, -7.484], [4.783, 2.765, -7.455], [1.594, 2.758, -7.452], [3.182, 11.032, -7.436], [0.004, 11.032, -7.435], [0.001, 5.528, -5.52], [1.595, 8.277, -5.517], [0.003, -0.007, -5.486], [1.595, 2.765, -5.496], [3.188, 5.528, -5.52], [4.783, 8.279, -5.518], [3.187, -0.007, -5.486], [4.783, 2.768, -5.498], [4.782, 6.442, -4.88], [6.377, 9.195, -4.875], [4.782, 0.921, -4.87], [6.377, 3.688, -4.874], [1.594, 6.441, -4.878], [3.188, 9.195, -4.875], [1.594, 0.922, -4.866], [3.188, 3.688, -4.874], [4.783, 6.443, -2.917], [6.377, 9.204, -2.917], [4.783, 0.92, -2.917], [6.377, 3.682, -2.917], [1.594, 6.443, -2.917], [3.188, 9.204, -2.917], [1.594, 0.92, -2.917], [3.188, 3.682, -2.917], [0.0, 5.522, -2.277], [1.594, 8.284, -2.277], [0.0, 0.0, -2.277], [1.594, 2.761, -2.277], [3.188, 5.522, -2.277], [4.783, 8.284, -2.277], [3.188, 0.0, -2.277], [4.783, 2.761, -2.277], [0.0, 5.522, -0.32], [1.594, 8.284, -0.32], [0.0, 0.0, -0.32], [1.594, 2.761, -0.32], [3.188, 5.522, -0.32], [4.783, 8.284, -0.32], [3.188, 0.0, -0.32], [4.783, 2.761, -0.32], [4.783, 6.443, 0.32], [6.377, 9.204, 0.32], [4.783, 0.92, 0.32], [6.377, 3.682, 0.32], [1.594, 6.443, 0.32], [3.188, 9.204, 0.32], [1.594, 0.92, 0.32], [3.188, 3.682, 0.32], [4.783, 6.443, 2.277], [6.377, 9.204, 2.277], [4.783, 0.92, 2.277], [6.377, 3.682, 2.277], [1.594, 6.443, 2.277], [3.188, 9.204, 2.277], [1.594, 0.92, 2.277], [3.188, 3.682, 2.277], [0.0, 5.522, 2.917], [1.594, 8.284, 2.917], [0.0, 0.0, 2.917], [1.594, 2.761, 2.917], [3.188, 5.522, 2.917], [4.783, 8.284, 2.917], [3.188, 0.0, 2.917], [4.783, 2.761, 2.917], [-0.0, 5.513, 4.86], [1.597, 8.293, 4.858], [0.004, 0.016, 4.874], [1.594, 2.757, 4.874], [3.186, 5.512, 4.863], [4.78, 8.291, 4.858], [3.191, 0.013, 4.872], [4.783, 2.76, 4.875], [4.782, 6.443, 5.472], [6.376, 9.216, 5.483], [4.784, 0.926, 5.54], [6.378, 3.672, 5.529], [1.591, 6.445, 5.473], [3.188, 9.218, 5.501], [1.6, 0.924, 5.547], [3.186, 3.669, 5.527], [4.783, 6.441, 7.405], [1.582, 6.448, 7.407], [6.374, 9.222, 7.417], [3.191, 9.237, 7.448], [3.176, 3.658, 7.485], [0.003, 3.664, 7.49], [4.785, 0.931, 7.502], [1.613, 0.926, 7.518], [3.18, 5.525, 8.015], [4.784, 8.288, 8.027], [1.589, 8.296, 8.03], [6.372, 5.524, 8.05], [0.005, 11.039, 8.123], [4.778, 2.768, 8.174], [3.209, 0.006, 8.186], [1.587, 2.756, 8.201], [3.169, 5.577, 9.929], [4.787, 8.262, 9.95], [1.566, 8.28, 9.953], [6.366, 5.56, 9.991], [0.026, 11.017, 10.066], [4.781, 2.804, 10.142], [3.235, 0.012, 10.183], [1.573, 2.745, 10.203], [1.586, 6.463, 10.585], [4.756, 6.448, 10.59], [3.188, 9.154, 10.629], [6.356, 9.153, 10.668], [3.168, 3.75, 10.718], [6.362, 3.754, 10.77], [1.613, 0.872, 10.798], [4.859, 0.953, 10.797], [3.131, 8.426, 12.395], [3.112, 4.552, 12.462], [1.331, 11.063, 12.491], [1.493, 6.499, 12.518], [4.732, 6.491, 12.526], [6.304, 8.635, 12.588], [5.525, 1.028, 12.647], [6.286, 4.406, 12.643], [3.096, 10.342, 14.233], [1.631, 8.489, 14.306], [6.22, 10.342, 14.344], [3.067, 2.834, 14.392], [6.205, 2.771, 14.378], [4.524, 8.419, 14.34], [1.601, 4.668, 14.375], [6.291, 6.569, 14.364], [4.539, 4.702, 14.396], [3.052, 6.559, 14.394], [1.595, 1.071, 14.555], [4.467, 1.063, 14.681], [6.258, 8.414, 16.034], [6.261, 1.03, 16.198], [6.257, 4.729, 16.084], [4.635, 10.21, 16.315], [4.66, 2.922, 16.379], [4.666, 6.566, 16.308], [1.471, 10.212, 16.304], [1.442, 2.91, 16.342], [1.464, 6.57, 16.319], [3.059, 8.399, 16.489], [3.019, 1.046, 16.606], [3.057, 4.731, 16.533], [1.317, 8.394, 18.209], [1.287, 1.04, 18.265], [1.313, 4.732, 18.244], [6.243, 10.224, 18.21], [6.248, 2.901, 18.263], [6.245, 6.566, 18.224], [4.795, 8.394, 18.211], [4.812, 1.044, 18.243], [4.8, 4.734, 18.251], [3.054, 10.234, 18.226], [3.048, 2.895, 18.261], [3.06, 6.564, 18.228], [3.056, 8.39, 19.918], [3.057, 1.046, 19.918], [3.054, 4.731, 19.946], [1.448, 10.233, 20.114], [1.444, 2.892, 20.176], [1.453, 6.563, 20.155], [4.66, 10.233, 20.112], [4.661, 2.893, 20.17], [4.657, 6.563, 20.158], [6.244, 8.392, 20.34], [6.24, 1.045, 20.35], [6.243, 4.73, 20.383]]}, "structure_relaxed_in_r2scan": {"lattice_angstrom": [[6.377, 0.0, 0.0], [0.0, 11.045, 0.0], [-1.701, 5.125, 37.152]], "species": ["Ga", "Ni", "Ni", "Ni", "Ni", "Ni", "Ni", "Ni", "Ga", "Ga", "Ni", "Ni", "Ga", "Ga", "Ga", "Ni", "Ni", "Ni", "Ni", "Ni", "Ni", "Ga", "Ga", "Ga", "Ga", "Ga", "Ga", "Ga", "Ga", "Ga", "Ga", "Ga", "N", "N", "N", "N", "N", "N", "N", "N", "Ga", "Ga", "Ga", "Ga", "Ga", "Ga", "Ga", "Ga", "N", "N", "N", "N", "N", "N", "N", "N", "Ga", "Ga", "Ga", "Ga", "Ga", "Ga", "Ga", "Ga", "N", "N", "N", "N", "N", "N", "N", "N", "Ga", "Ga", "Ga", "Ga", "Ga", "Ga", "Ga", "Ga", "N", "N", "N", "N", "N", "N", "N", "N", "Ga", "Ga", "Ga", "Ga", "Ga", "Ga", "Ga", "Ga", "N", "N", "N", "N", "N", "N", "N", "N", "Ga", "Ga", "Ga", "Ga", "Ga", "Ga", "Ga", "Ga", "N", "N", "N", "N", "N", "N", "N", "N", "Ga", "Ga", "Ga", "Ga", "Ga", "Ga", "Ga", "Ga", "N", "N", "N", "N", "N", "N", "N", "N", "Ga", "Ga", "Ga", "Ga", "Ga", "Ga", "Ga", "Ga", "N", "N", "N", "N", "N", "N", "N", "N", "Ga", "Ga", "Ga", "Ga", "Ga", "Ga", "Ga", "Ga", "N", "N", "N", "N", "N", "N", "N", "N", "Ga", "Ga", "Ni", "Ni", "Ni", "Ga", "Ga", "Ga", "Ga", "Ni", "Ni", "Ga", "Ni", "Ni", "Ni", "Ni", "Ni", "Ga", "Ni", "Ni", "Ga", "Ga", "Ga", "Ni", "Ni", "Ni", "Ni", "Ni", "Ni", "Ga", "Ga", "Ga", "Ni", "Ni", "Ni", "Ga", "Ga", "Ga", "Ni", "Ni", "Ni", "Ni", "Ni", "Ni", "Ga", "Ga", "Ga", "Ni", "Ni", "Ni", "Ni", "Ni", "Ni", "Ga", "Ga", "Ga"], "cartesian_positions_angstrom": [[4.751, 5.12, -15.125], [3.279, 6.97, -15.126], [6.215, 6.97, -15.131], [1.558, 5.119, -15.129], [3.272, 3.278, -15.073], [3.298, 10.652, -15.064], [6.195, 10.653, -15.065], [6.229, 3.278, -15.075], [4.747, 8.798, -15.055], [4.748, 1.46, -15.012], [1.56, 1.444, -15.033], [1.553, 8.816, -15.012], [1.554, 10.596, -13.31], [1.558, 6.997, -13.307], [1.564, 3.309, -13.29], [6.398, 5.174, -13.255], [3.105, 5.174, -13.257], [6.4, 1.397, -13.024], [3.095, 1.392, -13.028], [3.234, 8.776, -13.1], [6.237, 8.774, -13.099], [4.751, 3.358, -13.053], [4.746, 10.694, -12.987], [4.747, 6.844, -12.991], [6.381, 5.513, -10.826], [3.184, 5.512, -10.825], [1.6, 8.327, -10.776], [6.378, 0.077, -10.724], [4.787, 8.346, -10.74], [3.188, 0.078, -10.721], [1.602, 2.729, -10.691], [4.794, 2.73, -10.605], [1.594, 6.469, -10.122], [4.782, 6.468, -10.107], [3.186, 9.258, -10.08], [0.012, 9.258, -10.083], [3.185, 3.684, -10.05], [0.02, 3.686, -10.048], [1.595, 0.922, -9.997], [4.784, 0.916, -9.968], [1.595, 6.457, -8.155], [4.784, 6.456, -8.146], [3.187, 9.22, -8.109], [0.006, 9.22, -8.11], [3.186, 3.699, -8.091], [0.011, 3.7, -8.09], [1.596, 0.925, -8.052], [4.785, 0.921, -8.035], [4.785, 8.295, -7.487], [1.596, 8.291, -7.484], [6.38, 5.545, -7.484], [3.188, 5.544, -7.485], [4.786, 2.78, -7.455], [1.598, 2.774, -7.449], [3.187, 11.046, -7.435], [0.005, 11.045, -7.435], [0.002, 5.537, -5.523], [1.595, 8.286, -5.521], [0.002, 0.0, -5.488], [1.596, 2.773, -5.496], [3.189, 5.537, -5.523], [4.784, 8.288, -5.522], [3.188, 0.0, -5.488], [4.784, 2.776, -5.5], [4.783, 6.45, -4.879], [6.378, 9.202, -4.873], [4.784, 0.93, -4.869], [6.378, 3.696, -4.873], [1.595, 6.45, -4.877], [3.189, 9.202, -4.873], [1.595, 0.929, -4.865], [3.19, 3.696, -4.873], [4.783, 6.443, -2.917], [6.377, 9.204, -2.917], [4.783, 0.92, -2.917], [6.377, 3.682, -2.917], [1.594, 6.443, -2.917], [3.188, 9.204, -2.917], [1.594, 0.92, -2.917], [3.188, 3.682, -2.917], [0.0, 5.522, -2.277], [1.594, 8.284, -2.277], [0.0, 0.0, -2.277], [1.594, 2.761, -2.277], [3.188, 5.522, -2.277], [4.783, 8.284, -2.277], [3.188, 0.0, -2.277], [4.783, 2.761, -2.277], [0.0, 5.522, -0.32], [1.594, 8.284, -0.32], [0.0, 0.0, -0.32], [1.594, 2.761, -0.32], [3.188, 5.522, -0.32], [4.783, 8.284, -0.32], [3.188, 0.0, -0.32], [4.783, 2.761, -0.32], [4.783, 6.443, 0.32], [6.377, 9.204, 0.32], [4.783, 0.92, 0.32], [6.377, 3.682, 0.32], [1.594, 6.443, 0.32], [3.188, 9.204, 0.32], [1.594, 0.92, 0.32], [3.188, 3.682, 0.32], [4.783, 6.443, 2.277], [6.377, 9.204, 2.277], [4.783, 0.92, 2.277], [6.377, 3.682, 2.277], [1.594, 6.443, 2.277], [3.188, 9.204, 2.277], [1.594, 0.92, 2.277], [3.188, 3.682, 2.277], [0.0, 5.522, 2.917], [1.594, 8.284, 2.917], [0.0, 0.0, 2.917], [1.594, 2.761, 2.917], [3.188, 5.522, 2.917], [4.783, 8.284, 2.917], [3.188, 0.0, 2.917], [4.783, 2.761, 2.917], [0.001, 5.512, 4.862], [1.599, 8.293, 4.86], [0.006, 0.016, 4.877], [1.596, 2.755, 4.878], [3.188, 5.512, 4.865], [4.782, 8.292, 4.859], [3.193, 0.013, 4.875], [4.785, 2.759, 4.878], [4.784, 6.444, 5.47], [6.379, 9.215, 5.482], [4.787, 0.925, 5.54], [6.381, 3.672, 5.529], [1.593, 6.446, 5.471], [3.191, 9.218, 5.499], [1.603, 0.923, 5.548], [3.188, 3.67, 5.525], [4.788, 6.437, 7.404], [1.586, 6.444, 7.406], [6.38, 9.22, 7.419], [3.196, 9.233, 7.449], [3.179, 3.655, 7.487], [0.008, 3.661, 7.494], [4.79, 0.929, 7.506], [1.62, 0.925, 7.522], [3.184, 5.524, 8.009], [4.791, 8.284, 8.025], [1.595, 8.293, 8.026], [6.376, 5.522, 8.049], [0.012, 11.038, 8.121], [4.782, 2.767, 8.171], [3.216, 0.001, 8.183], [1.592, 2.754, 8.203], [3.173, 5.578, 9.926], [4.794, 8.257, 9.953], [1.572, 8.275, 9.955], [6.371, 5.556, 9.996], [0.03, 11.021, 10.068], [4.784, 2.806, 10.146], [3.241, 0.01, 10.189], [1.581, 2.741, 10.217], [1.589, 6.461, 10.58], [4.761, 6.445, 10.588], [3.196, 9.149, 10.628], [6.366, 9.155, 10.671], [3.174, 3.756, 10.721], [6.369, 3.75, 10.77], [1.622, 0.863, 10.794], [4.866, 0.953, 10.796], [3.132, 8.411, 12.394], [3.116, 4.58, 12.458], [1.311, 11.01, 12.489], [1.503, 6.499, 12.527], [4.731, 6.498, 12.537], [6.3, 8.623, 12.587], [5.533, 1.038, 12.647], [6.297, 4.397, 12.638], [3.086, 10.334, 14.231], [1.62, 8.493, 14.292], [6.205, 10.347, 14.344], [3.094, 2.832, 14.378], [6.162, 2.774, 14.381], [4.535, 8.421, 14.333], [1.598, 4.64, 14.362], [6.291, 6.565, 14.359], [4.545, 4.71, 14.382], [3.04, 6.56, 14.399], [1.575, 1.091, 14.491], [4.464, 1.043, 14.678], [6.26, 8.417, 16.01], [6.266, 1.029, 16.171], [6.252, 4.725, 16.052], [4.63, 10.209, 16.339], [4.648, 2.913, 16.404], [4.65, 6.571, 16.301], [1.472, 10.222, 16.292], [1.442, 2.904, 16.329], [1.474, 6.565, 16.315], [3.052, 8.408, 16.478], [3.018, 1.045, 16.588], [3.055, 4.724, 16.516], [1.324, 8.389, 18.222], [1.287, 1.041, 18.257], [1.317, 4.74, 18.244], [6.245, 10.218, 18.21], [6.247, 2.906, 18.257], [6.237, 6.57, 18.208], [4.777, 8.394, 18.222], [4.802, 1.04, 18.248], [4.785, 4.74, 18.25], [3.038, 10.237, 18.232], [3.031, 2.895, 18.272], [3.056, 6.567, 18.242], [3.047, 8.39, 19.944], [3.047, 1.047, 19.934], [3.047, 4.74, 19.956], [1.448, 10.237, 20.125], [1.431, 2.899, 20.182], [1.44, 6.561, 20.163], [4.647, 10.235, 20.112], [4.657, 2.901, 20.166], [4.658, 6.566, 20.165], [6.24, 8.399, 20.354], [6.233, 1.042, 20.359], [6.235, 4.738, 20.395]]}}, {"contact_face": "(021)", "contact_strains_percent": [5.3, -4.6], "area_angstrom2": 35.2, "formula": "Ga51N36Ni23", "electron_barrier_eV": 1.46, "hole_barrier_eV": 1.69, "interface_energy_J_per_m2": 1.72, "rough_electron_barrier_at_the_opposite_face_eV": 0.57, "k_mesh": [6, 6, 1], "largest_force_eV_per_angstrom": 0.083, "relaxation_settled": true, "thickest_mixed_layer_angstrom": 0.0, "contact_atoms": 38, "contact_atoms_over_3.6_angstrom_from_the_semiconductors": 27, "structure_from_the_learned_potential": {"lattice_angstrom": [[6.377, 0.0, 0.0], [3.188, 5.523, 0.0], [-2.245, -1.387, 36.612]], "species": ["Ni", "Ni", "Ni", "Ni", "Ga", "Ni", "Ga", "Ga", "Ni", "Ni", "Ga", "Ga", "Ga", "Ga", "N", "N", "N", "N", "Ga", "Ga", "Ga", "Ga", "N", "N", "N", "N", "Ga", "Ga", "Ga", "Ga", "N", "N", "N", "N", "Ga", "Ga", "Ga", "Ga", "N", "N", "N", "N", "Ga", "Ga", "Ga", "Ga", "N", "N", "N", "N", "Ga", "Ga", "Ga", "Ga", "N", "N", "N", "N", "Ga", "Ga", "Ga", "Ga", "N", "N", "N", "N", "Ga", "Ga", "Ga", "Ga", "N", "N", "N", "N", "Ga", "Ga", "Ga", "Ga", "N", "N", "N", "N", "Ga", "Ga", "Ni", "Ga", "Ni", "Ni", "Ni", "Ni", "Ga", "Ni", "Ga", "Ga", "Ni", "Ni", "Ni", "Ni", "Ga", "Ni", "Ga", "Ga", "Ni", "Ni", "Ni", "Ni", "Ga", "Ni", "Ga", "Ga"], "cartesian_positions_angstrom": [[3.182, 1.02, -14.741], [6.573, 3.754, -14.725], [6.39, 1.019, -14.743], [3.0, 3.755, -14.724], [4.789, 4.984, -13.507], [4.788, 2.434, -13.358], [1.598, 2.228, -13.358], [7.978, 5.531, -13.185], [6.545, 3.827, -12.266], [3.027, 3.825, -12.266], [4.785, 2.688, -10.868], [6.364, 0.017, -10.655], [3.204, 0.017, -10.654], [1.596, 2.714, -10.634], [3.216, 3.65, -10.076], [6.352, 3.65, -10.076], [1.594, 0.894, -10.045], [4.783, 0.929, -10.022], [4.783, 0.931, -8.07], [3.198, 3.675, -8.084], [1.595, 0.911, -8.062], [6.368, 3.675, -8.084], [7.971, 2.759, -7.484], [9.563, 5.516, -7.473], [6.38, 5.515, -7.473], [4.783, 2.764, -7.46], [-0.0, -0.003, -5.498], [1.595, 2.761, -5.502], [3.19, -0.003, -5.498], [4.784, 2.762, -5.492], [4.783, 0.919, -4.882], [6.379, 3.68, -4.881], [1.594, 0.919, -4.885], [3.187, 3.68, -4.881], [4.783, 0.92, -2.917], [6.377, 3.682, -2.917], [1.594, 0.92, -2.917], [3.188, 3.682, -2.917], [0.0, 0.0, -2.277], [1.594, 2.761, -2.277], [3.188, 0.0, -2.277], [4.783, 2.761, -2.277], [0.0, 0.0, -0.32], [1.594, 2.761, -0.32], [3.188, 0.0, -0.32], [4.783, 2.761, -0.32], [4.783, 0.92, 0.32], [6.377, 3.682, 0.32], [1.594, 0.92, 0.32], [3.188, 3.682, 0.32], [4.783, 0.92, 2.277], [6.377, 3.682, 2.277], [1.594, 0.92, 2.277], [3.188, 3.682, 2.277], [0.0, 0.0, 2.917], [1.594, 2.761, 2.917], [3.188, 0.0, 2.917], [4.783, 2.761, 2.917], [0.004, 0.002, 4.868], [1.591, 2.764, 4.866], [3.193, 0.004, 4.866], [4.78, 2.764, 4.868], [4.787, 0.922, 5.511], [6.373, 3.686, 5.508], [1.599, 0.923, 5.506], [3.182, 3.682, 5.509], [1.61, 0.925, 7.453], [6.365, 3.692, 7.455], [3.17, 3.681, 7.457], [4.798, 0.922, 7.46], [4.766, 2.768, 8.089], [3.212, 5.522, 8.09], [7.944, 2.761, 8.104], [3.206, 0.008, 8.11], [4.738, 2.774, 10.028], [3.274, 5.515, 10.034], [7.889, 2.738, 10.059], [3.231, 0.016, 10.069], [4.877, 0.938, 10.646], [3.114, 3.677, 10.649], [6.296, 3.703, 10.713], [1.648, 0.926, 10.75], [5.326, 0.983, 12.527], [2.729, 3.546, 12.556], [2.392, 0.968, 12.572], [5.861, 3.914, 12.664], [3.881, 5.186, 13.92], [7.22, 2.322, 13.93], [7.51, 5.027, 14.011], [4.206, 2.392, 14.011], [2.551, 0.826, 15.061], [5.718, 3.772, 15.268], [2.568, 3.724, 15.311], [5.724, 1.126, 15.466], [4.16, 5.15, 16.614], [3.968, 2.36, 16.637], [7.308, 5.125, 16.625], [7.492, 2.366, 16.619], [5.729, 3.584, 17.769], [5.734, 0.986, 17.94], [2.54, 0.997, 17.935], [2.548, 3.925, 18.091], [4.133, 2.377, 19.262], [7.146, 5.134, 19.243], [7.326, 2.383, 19.261], [4.316, 5.136, 19.245], [5.732, 0.843, 20.408], [2.545, 3.766, 20.579], [5.73, 3.762, 20.58], [2.542, 1.172, 20.738]]}, "structure_relaxed_in_r2scan": {"lattice_angstrom": [[6.377, 0.0, 0.0], [3.188, 5.523, 0.0], [-2.262, -1.38, 36.608]], "species": ["Ni", "Ni", "Ni", "Ni", "Ga", "Ni", "Ga", "Ga", "Ni", "Ni", "Ga", "Ga", "Ga", "Ga", "N", "N", "N", "N", "Ga", "Ga", "Ga", "Ga", "N", "N", "N", "N", "Ga", "Ga", "Ga", "Ga", "N", "N", "N", "N", "Ga", "Ga", "Ga", "Ga", "N", "N", "N", "N", "Ga", "Ga", "Ga", "Ga", "N", "N", "N", "N", "Ga", "Ga", "Ga", "Ga", "N", "N", "N", "N", "Ga", "Ga", "Ga", "Ga", "N", "N", "N", "N", "Ga", "Ga", "Ga", "Ga", "N", "N", "N", "N", "Ga", "Ga", "Ga", "Ga", "N", "N", "N", "N", "Ga", "Ga", "Ni", "Ga", "Ni", "Ni", "Ni", "Ni", "Ga", "Ni", "Ga", "Ga", "Ni", "Ni", "Ni", "Ni", "Ga", "Ni", "Ga", "Ga", "Ni", "Ni", "Ni", "Ni", "Ga", "Ni", "Ga", "Ga"], "cartesian_positions_angstrom": [[3.14, 1.029, -14.728], [6.563, 3.797, -14.747], [6.418, 0.998, -14.745], [2.984, 3.765, -14.752], [4.773, 5.0, -13.494], [4.782, 2.453, -13.363], [1.567, 2.251, -13.358], [7.977, 5.556, -13.181], [6.532, 3.848, -12.274], [3.034, 3.833, -12.282], [4.785, 2.691, -10.884], [6.363, 0.006, -10.689], [3.205, 0.024, -10.7], [1.592, 2.709, -10.678], [3.211, 3.639, -10.062], [6.356, 3.65, -10.067], [1.592, 0.892, -10.044], [4.789, 0.926, -10.02], [4.784, 0.931, -8.09], [3.197, 3.675, -8.106], [1.593, 0.912, -8.088], [6.368, 3.679, -8.111], [7.97, 2.762, -7.474], [9.564, 5.516, -7.461], [6.378, 5.518, -7.463], [4.784, 2.767, -7.452], [0.002, -0.001, -5.507], [1.596, 2.764, -5.512], [3.192, -0.001, -5.508], [4.786, 2.765, -5.502], [4.785, 0.922, -4.873], [6.382, 3.683, -4.871], [1.597, 0.922, -4.876], [3.189, 3.682, -4.871], [4.783, 0.92, -2.917], [6.377, 3.682, -2.917], [1.594, 0.92, -2.917], [3.188, 3.682, -2.917], [0.0, 0.0, -2.277], [1.594, 2.761, -2.277], [3.188, 0.0, -2.277], [4.783, 2.761, -2.277], [0.0, 0.0, -0.32], [1.594, 2.761, -0.32], [3.188, 0.0, -0.32], [4.783, 2.761, -0.32], [4.783, 0.92, 0.32], [6.377, 3.682, 0.32], [1.594, 0.92, 0.32], [3.188, 3.682, 0.32], [4.783, 0.92, 2.277], [6.377, 3.682, 2.277], [1.594, 0.92, 2.277], [3.188, 3.682, 2.277], [0.0, 0.0, 2.917], [1.594, 2.761, 2.917], [3.188, 0.0, 2.917], [4.783, 2.761, 2.917], [0.008, -0.002, 4.878], [1.594, 2.761, 4.876], [3.198, 0.001, 4.875], [4.784, 2.761, 4.878], [4.792, 0.919, 5.507], [6.377, 3.684, 5.506], [1.605, 0.92, 5.503], [3.186, 3.679, 5.504], [1.615, 0.916, 7.463], [6.367, 3.686, 7.467], [3.172, 3.672, 7.466], [4.803, 0.915, 7.47], [4.769, 2.76, 8.083], [3.217, 5.513, 8.084], [7.946, 2.753, 8.095], [3.213, 0.003, 8.111], [4.743, 2.762, 10.036], [3.286, 5.502, 10.042], [7.891, 2.726, 10.063], [3.245, 0.008, 10.09], [4.897, 0.932, 10.652], [3.117, 3.664, 10.64], [6.302, 3.693, 10.7], [1.66, 0.918, 10.734], [5.39, 0.997, 12.541], [2.721, 3.518, 12.55], [2.432, 0.95, 12.585], [5.883, 3.912, 12.659], [3.894, 5.144, 13.902], [7.232, 2.355, 13.937], [7.506, 5.044, 13.992], [4.182, 2.376, 14.002], [2.535, 0.818, 15.059], [5.702, 3.774, 15.262], [2.56, 3.734, 15.304], [5.738, 1.131, 15.449], [4.135, 5.167, 16.598], [3.974, 2.356, 16.606], [7.31, 5.134, 16.604], [7.482, 2.393, 16.603], [5.712, 3.6, 17.761], [5.709, 1.004, 17.931], [2.528, 1.019, 17.92], [2.539, 3.931, 18.087], [4.119, 2.386, 19.254], [7.13, 5.146, 19.223], [7.306, 2.395, 19.254], [4.29, 5.17, 19.217], [5.708, 0.857, 20.4], [2.527, 3.771, 20.561], [5.7, 3.813, 20.572], [2.527, 1.161, 20.755]]}}], "notes_on_the_results": {"notes": ["the search could add or remove atoms at the chemical potentials given, as if from a reservoir, and the interface energy includes what that gained; had the two crystals been their only source, with pure elements left over, the same cells would give 1.79 J/m², or less if those elements reacted in turn"]}, "run_times": ["structure search with the learned potential PET-MAD, 3 runs (110 to 224 atoms): 686 to 1,416 s each on 16 vCPUs (AMD EPYC, Intel Xeon).", "r²SCAN relaxation in our DFT code, 3 runs (110 to 224 atoms): 152 to 538 s each on 16 vCPUs (AMD EPYC, Intel Xeon).", "r²SCAN single point in our DFT code (223 atoms): 1,461 s on 16 vCPUs (AMD EPYC).", "r²SCAN single point in our DFT code, 2 runs (110 to 224 atoms): 222 to 330 s each on 16 vCPUs (AMD EPYC)."]}